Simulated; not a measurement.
{"material": "amorphous Ge₃₂Se₆₃S₅", "family": "selector and phase-change alloys", "design": {"base": "Se", "second": "S", "second_percent": 5, "third": "Ge", "third_percent": 32, "fourth": null, "fourth_percent": 0}, "nominal_atomic_percent": {"Ge": 32.0, "S": 5.0, "Se": 63.0}, "method": "One cell of this glass, which learned potentials quenched from the melt and DFT then relaxed. One cell's values scatter about the glass's. The melts were cooled under a load, which was chosen to bring six trial glasses near their measured densities. So fast a quench leaves more disorder than a real glass has, and the composition may really crystallise or unmix. VASP then calculated the cells in r²SCAN+rVV10 at one k-point, without spin. A cell counts as relaxed if no force is over 0.15 eV/Å. A learned potential proposes how the ions follow a strain or a field, and directions in which it slides are pinned. That can leave one cell's modulus a fifth too high. The moduli are Voigt's averages, an upper bound. Neighbours are counted within 0.4 Å of the sum of their covalent radii but not across four-membered rings, and their means are over the atoms. The mean bond length averages each kind of bond's median. The formation energy is from the elements' crystals and molecules, whose runs had their own cutoff and k-meshes, with no correction. The electrons' responses are plain r²SCAN's. The spectrum is of independent electrons on a finer mesh, with the empty bands raised by HSE06's shift. Tauc's line is fitted where α is 100,000 to 400,000 per cm. The index is at 1550 nm, from that spectrum alone. The index leaves out the defects' absorption, below the Tauc gap or under 0.25 eV in r²SCAN. A nearly gapless cell's index can be a fifth from the others'.", "check_against_measurements": {"summary": "Against measurements on chalcogenide films and glasses, this method's mean error, and its root-mean-square error in a change, were: density 3% low and 4% (32 cases, and 1 with no value); Young's modulus 14% low and 20% (32 cases); index 7% high and 11% (18 cases); dielectric constant κ 4% high and 24% (8 cases, and 2 with no value); Tauc gap 22% low and 29% (27 cases). Over amorphous materials of all sorts, they were 1% high and 2% for 50 bond lengths, and 1% high and 13% for 53 coordination numbers. Between like materials the Tauc gap did no better than predicting no change. There were too few cases to judge dielectric constant κ. No formation energy or thermal conductivity was compared.", "properties": {"density": {"bar": "met", "least_change_taken_as_resolved": "10%"}, "Young's modulus": {"bar": "missed, with an error in a change of 20%, against a bar of 13% and 44% for predicting no change", "least_change_taken_as_resolved": "22%"}, "refractive index": {"bar": "missed, with an error in a change of 11%, against a bar of 3.5% and 22% for predicting no change", "least_change_taken_as_resolved": "13%"}, "mean bond length": {"bar": "missed, with an error in a change of 2.7% among films, against a bar of 2% and 22% for predicting no change", "least_change_taken_as_resolved": "4%"}, "mean coordination number": {"bar": "missed, with an error in a change of 13% (15% among films), against a bar of 10% and 69% for predicting no change", "least_change_taken_as_resolved": "17%"}}, "failed": {"Tauc gap, between like materials": "an error in a change of 29%, against a bar of 9% and 24% for predicting no change"}}, "atoms_in_the_cell": {"Ge": 32, "S": 5, "Se": 63}, "density_g_per_cm3": 3.958, "youngs_modulus_gpa": 14.708, "mean_coordination": 2.62, "mean_bond_length_angstrom": 2.37, "formation_energy_ev_per_atom": -0.184, "bulk_modulus_gpa": 11.396, "shear_modulus_gpa": 5.724, "failures": [], "structure_from_the_learned_potential": {"cubic_cell_side_angstrom": 14.518, "positions_angstrom": {"Ge": [[13.38, 1.841, 9.369], [9.149, 13.311, 5.296], [9.571, 10.856, 7.758], [1.029, 14.301, 5.215], [6.613, 4.577, 12.42], [10.748, 4.762, 9.966], [0.059, 4.987, 13.182], [11.674, 12.699, 1.907], [11.11, 10.599, 13.948], [11.679, 10.676, 5.046], [4.094, 6.107, 4.532], [1.593, 12.009, 8.023], [9.643, 11.601, 10.681], [0.823, 13.229, 10.795], [2.771, 8.567, 6.969], [12.671, 9.379, 2.422], [3.339, 11.753, 13.18], [4.077, 0.151, 3.655], [9.283, 6.281, 7.963], [7.414, 1.578, 4.055], [7.268, 14.304, 10.624], [5.079, 11.492, 2.009], [7.712, 5.027, 5.423], [13.86, 2.669, 6.472], [9.029, 2.535, 12.184], [4.582, 13.199, 10.26], [11.728, 6.787, 0.122], [5.193, 4.444, 1.084], [3.069, 4.37, 12.612], [11.581, 3.138, 0.424], [1.153, 5.698, 6.567], [4.452, 8.233, 1.613]], "S": [[9.103, 4.735, 11.681], [7.106, 2.574, 13.325], [9.978, 12.248, 0.27], [10.356, 12.665, 8.843], [1.068, 7.774, 5.767]], "Se": [[5.226, 0.42, 11.71], [8.694, 1.563, 10.032], [8.277, 12.819, 12.167], [1.995, 6.296, 13.558], [10.822, 7.103, 9.574], [8.126, 11.247, 5.886], [14.358, 13.122, 6.921], [13.343, 14.502, 10.87], [11.411, 9.515, 7.087], [4.784, 7.885, 5.924], [6.587, 1.083, 6.205], [7.027, 6.365, 8.719], [1.715, 5.759, 8.905], [13.222, 10.873, 0.59], [11.7, 1.729, 2.311], [2.788, 4.353, 5.418], [14.385, 1.689, 4.423], [8.743, 0.495, 6.919], [0.907, 2.468, 8.27], [12.051, 1.478, 7.462], [1.663, 13.455, 12.972], [1.182, 12.925, 3.29], [10.059, 8.48, 14.392], [8.421, 9.869, 9.566], [3.75, 2.909, 14.275], [7.102, 10.367, 1.48], [6.192, 5.422, 3.692], [11.488, 13.034, 5.38], [5.267, 12.69, 4.037], [3.187, 10.912, 6.699], [4.312, 8.501, 13.748], [10.468, 9.703, 3.245], [4.761, 4.665, 10.924], [13.886, 10.281, 4.248], [8.988, 3.354, 4.254], [12.942, 0.169, 1.021], [10.016, 4.018, 7.897], [8.567, 14.197, 3.178], [10.225, 5.047, 0.78], [6.698, 8.247, 2.443], [13.915, 3.701, 0.525], [4.385, 11.073, 11.154], [6.331, 13.258, 8.695], [11.69, 10.866, 11.668], [13.327, 7.186, 1.862], [2.246, 0.18, 2.154], [10.766, 1.491, 13.362], [5.432, 1.915, 2.782], [3.216, 0.474, 5.882], [6.478, 4.474, 7.416], [4.858, 12.89, 0.102], [3.352, 10.014, 2.658], [12.577, 3.567, 10.837], [2.356, 8.028, 9.226], [1.099, 3.525, 11.585], [6.492, 6.137, 14.113], [3.17, 6.329, 2.288], [0.574, 11.021, 9.916], [2.554, 14.006, 9.163], [2.281, 9.743, 13.761], [9.173, 6.89, 5.679], [12.819, 6.509, 12.54], [13.45, 4.97, 6.117]]}}, "structure_relaxed_by_dft": {"cubic_cell_side_angstrom": 14.627, "positions_angstrom": {"Ge": [[13.709, 1.677, 9.504], [9.202, 13.39, 5.377], [9.654, 10.946, 7.882], [0.995, 14.305, 5.261], [6.735, 5.438, 12.309], [11.157, 4.61, 9.877], [14.424, 5.293, 13.327], [11.659, 12.866, 1.963], [11.045, 10.722, 14.154], [11.717, 10.784, 5.132], [4.189, 5.996, 4.623], [1.666, 11.984, 8.05], [9.728, 11.74, 10.808], [1.044, 13.188, 10.904], [2.697, 8.537, 6.92], [12.628, 9.455, 2.484], [3.514, 11.712, 13.347], [4.117, 0.062, 3.739], [9.704, 6.143, 7.809], [7.431, 1.511, 4.082], [7.403, 14.557, 10.698], [5.079, 11.536, 2.092], [7.876, 4.973, 5.351], [14.034, 2.546, 6.594], [8.941, 2.912, 12.109], [4.779, 13.234, 10.427], [11.578, 6.904, 0.147], [4.974, 4.39, 1.067], [2.856, 4.97, 12.742], [11.411, 3.204, 0.337], [1.255, 5.588, 6.461], [4.524, 8.236, 1.766]], "S": [[9.617, 4.955, 11.46], [6.971, 3.133, 13.045], [9.904, 12.37, 0.36], [10.487, 12.748, 8.945], [1.093, 7.654, 5.605]], "Se": [[5.316, 0.476, 11.78], [8.76, 1.71, 10.018], [8.457, 13.085, 12.258], [1.636, 6.533, 14.136], [11.461, 6.92, 9.205], [8.201, 11.323, 6.006], [14.501, 13.117, 7.023], [13.732, 14.531, 11.091], [11.485, 9.609, 7.167], [4.774, 7.744, 6.113], [6.678, 1.08, 6.278], [7.455, 6.424, 8.602], [2.422, 5.7, 8.54], [13.172, 10.986, 0.665], [11.642, 1.801, 2.266], [2.831, 4.171, 5.323], [14.405, 1.573, 4.497], [8.834, 0.485, 6.979], [1.059, 2.27, 8.311], [12.287, 1.32, 7.658], [1.902, 13.477, 13.048], [1.162, 12.95, 3.318], [9.948, 8.649, 0.072], [8.548, 9.946, 9.71], [3.517, 3.21, 14.142], [7.093, 10.394, 1.6], [6.279, 5.409, 3.69], [11.555, 13.142, 5.505], [5.276, 12.7, 4.149], [3.11, 10.878, 6.573], [4.416, 8.275, 14.015], [10.445, 9.867, 3.338], [4.49, 5.704, 11.27], [13.899, 10.31, 4.307], [9.055, 3.241, 4.156], [12.905, 0.206, 1.041], [10.318, 3.846, 7.808], [8.55, 14.178, 3.241], [10.059, 5.138, 0.685], [6.696, 8.404, 2.793], [13.727, 3.809, 0.402], [4.628, 11.1, 11.323], [6.492, 13.376, 8.818], [11.693, 10.917, 11.884], [13.175, 7.237, 1.933], [2.303, 0.049, 2.204], [10.488, 1.643, 13.406], [5.4, 1.902, 2.886], [3.17, 0.396, 5.93], [6.816, 4.476, 7.454], [4.958, 12.944, 0.181], [3.333, 10.066, 2.688], [12.697, 3.223, 10.989], [2.136, 7.948, 9.14], [0.929, 4.272, 11.51], [6.244, 6.216, 14.605], [3.182, 6.365, 2.464], [0.704, 10.994, 9.978], [2.7, 13.926, 9.225], [2.405, 9.749, 13.847], [9.475, 6.732, 5.507], [12.684, 6.796, 12.683], [13.615, 4.858, 6.298]]}}, "run_times": ["melt and quench on a learned NEP in LAMMPS, and an anneal on PET-MAD-S 1.6, 6 runs (100 atoms): 1,038 to 1,108 s each on 4 vCPUs (AMD EPYC).", "r²SCAN+rVV10 relaxation in VASP, 6 runs (100 atoms): 473 to 1,585 s each on 16 vCPUs (AMD EPYC).", "r²SCAN response to a field in VASP, 4 runs (100 atoms): 1,676 to 2,338 s each on 16 vCPUs (AMD EPYC).", "r²SCAN+rVV10 force constants in VASP, 4 runs (100 atoms): 725 to 832 s each on 16 vCPUs (AMD EPYC).", "r²SCAN+rVV10 elastic constants in VASP, 6 runs (100 atoms): 1,260 to 1,879 s each on 16 vCPUs (AMD EPYC).", "HSE06 levels in VASP, 4 runs (100 atoms): 149 to 215 s each on 16 vCPUs (AMD EPYC, Intel Xeon).", "r²SCAN optical spectrum in VASP, 4 runs (100 atoms): 502 to 807 s each on 16 vCPUs (AMD EPYC, Intel Xeon)."]}